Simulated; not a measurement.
{"formula": "Y3GaS6", "space_group": "Cmc2_1", "property": "point defect", "of": {"defect": "N on S's site", "site": ["S", "8b", 0.1647, 0.2331, 0.8025]}, "method": {"name": "HSE06 supercell at one k-point, with the atoms held where r²SCAN left them after a search in PBEsol, and corrected for its size", "program": "VASP 6.6.1, with our DFT code for the band gap and the permittivities, and pydefect 0.10.1 for the correction", "known_error": "Only two deep acceptors' levels were checked, which were 0.06 and 0.13 eV deeper than measured."}, "notes": ["Only the nearest neighbours are listed, so longer bonds may be left out.", "The remaining notes are on the crystal's structure and ground state.", "The gap in r²SCAN is typically 20 to 30% too narrow, by our tests."], "caution": "Some of these results are doubtful; see the notes after them.", "values": {"host_band_gap_eV": 3.1, "stable_charges": [1, -1], "transition_levels": [{"charges": "+1/-1", "above_valence_band_eV": 0.88, "below_conduction_band_eV": 2.22}]}, "structure": {"cell": {"a": 10.694, "b": 13.287, "c": 6.451}, "sites": [["Y", "4a", 0, 0.0984, 0], ["Y", "8b", 0.185, 0.4002, 0.0875], ["Ga", "4a", 0, 0.2996, 0.6251], ["S", "4a", 0, 0.2832, 0.2758], ["S", "4a", 0, 0.459, 0.7691], ["S", "8b", 0.1626, 0.03, 0.2928], ["S", "8b", 0.1647, 0.2331, 0.8025]], "relaxed_in": "r²SCAN", "starting_structure": "a calculated one from the Materials Project"}, "ground_state": {"method": "r²SCAN", "program": "our DFT code", "energy_above_hull_meV_per_atom": 0, "magnetic_order": "none"}, "notes_on_the_results": {"notes": ["Charges from +1 to −1 were calculated, in a supercell of 60 atoms whose images lie 10.7 Å apart. There, at one mean-value k-point, away from Γ, VASP relaxed eleven defect structures with PBEsol, and then, with r²SCAN, the best at each charge that the defect held. A relaxation stops, often at its first step in the second functional, once it is predicted to gain under 4 meV more in the first or 8 meV in the second, and that gain is counted. One that runs out of steps may have up to 50 meV left. The size correction (after Kumagai and Oba) uses a static permittivity of 12.3 to 13.3 by axis. Of three sites it is on the one that is lowest at a charge of −1, by 0.22 and 0.85 eV in PBEsol. Its other charges were started only there, and on another site its levels may differ. Of the four sites that S has, only three were calculated.", "VASP then ran HSE06 on four of the defect's structures and on the perfect cell, with the atoms held. Those are the states that were stable in r²SCAN or might become so, and the hybrid hasn't tested any other charge. The valence-band top is the perfect cell's highest level, moved by r²SCAN's step from its k-point to the true top, and the gap of 3.1 eV is HSE06's by our DFT code.", "As the Fermi level rises through the gap, the defect's charge goes from +1 to −1. (+1/−1) lies 0.88 eV above the valence-band top and 2.22 eV below the conduction-band bottom. It takes more than one electron at once (negative U), and there the charge 0 lies 0.34 eV higher.", "Counting from the valence-band top, the study from r²SCAN's energies, in the same gap, has (+1/−1) at 0.83 eV.", "At a charge of −1, it has 1 Ga at 1.94 Å and 3 Y at 2.21 to 2.44 Å, where S had 1 Ga at 2.28 Å and 3 Y at 2.76 to 2.89 Å, and lies 0.3 Å off the site, and 2 Y atoms have moved 0.7 Å towards the defect's site. At a charge of +1, it has 1 Ga at 1.94 Å and 3 Y at 2.23 to 2.43 Å, where S had 1 Ga at 2.28 Å and 3 Y at 2.76 to 2.89 Å, and lies 0.4 Å off the site, and one Y atom has moved 0.9 Å towards the defect's site, and two S have formed a bond of 2.13 Å.", "HSE06 often makes so wide a gap too narrow, by a few tenths of an eV or, in the widest, by over 2 eV, so levels may lie further from one edge or both than is given, and one just inside the true gap may be missed."]}, "run_times": {"this_property": ["Our DFT code, r²SCAN single point (20 atoms, 24 k-points): 18 s on 4 vCPUs (AMD EPYC).", "Our DFT code, HSE06 single point with band energies (20 atoms, 36 k-points, bands at 3 k-points): 2.4 min on 32 vCPUs (AMD EPYC).", "Our DFT code, r²SCAN single point with band energies (20 atoms, 54 k-points, bands at 4 k-points): 39 s on 4 vCPUs (AMD EPYC).", "Our DFT code, r²SCAN DFPT Γ-point phonons, permittivity and Born charges with their ground state (20 atoms, 48 k-points, further k-points of its own for the field's response): 91 s on 16 vCPUs (AMD EPYC).", "pydefect, finite-size charge corrections, 21 runs: 2 to 6 s each on 4 vCPUs (AMD EPYC), summing to 61 s.", "Its runs, timed or not, include those on the perfect crystal, and the semilocal search for the defect's structures."]}}